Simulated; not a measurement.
{"formula": "Ti4Ru3Al", "space_group": "Pmmm", "property": "Mössbauer parameters", "of": {"nucleus": "99Ru"}, "method": {"name": "r²SCAN", "program": "dft", "known_error": "In our tests its isomer shifts missed 11 measured ones by 0.06 mm/s on average, of a range of 1.9."}, "notes": ["The parameters are for atoms at rest. Velocities are for the γ ray of 89.4 keV. The coupling is eQVzz, for the excited level's tabulated quadrupole moment Q of +231 mb (Stone, IAEA, INDC(NDS)-0833, 2021). A site's number counts its element's sites in the structure's order.", "The isomer shift is against Ru metal, from the density at the nucleus by a straight line that is fitted to the measured shifts of 11 sites. Four of those are complex ions, which we calculated in salts of our own choice. We haven't compared this nucleus's calculated couplings with measured ones.", "Where the asymmetry is near 1, the signs and Vzz's axis say little."], "caution": "Some of these results are doubtful; see the notes after them.", "structure": {"cell": {"a": 3.111, "b": 4.358, "c": 8.692}, "sites": [["Ti", "1a", 0, 0, 0], ["Ti", "1c", 0, 0, 0.5], ["Ti", "2r", 0, 0.5, 0.2408], ["Ru", "1f", 0.5, 0.5, 0], ["Ru", "2s", 0.5, 0, 0.2535], ["Al", "1h", 0.5, 0.5, 0.5]], "relaxed_in": "r²SCAN", "starting_structure": "a calculated one from the Alexandria database"}, "values": {"sites": {"Ru1": {"isomer_shift_mm_per_s": 0.03, "quadrupole_coupling_mm_per_s": -0.22, "Vzz_1e21_V_per_m2": -2.84, "asymmetry": 0.55, "Vzz_axis": "along b"}, "Ru2": {"isomer_shift_mm_per_s": 0.06, "quadrupole_coupling_mm_per_s": 0.06, "Vzz_1e21_V_per_m2": 0.8, "asymmetry": 1.0}}, "mean_isomer_shift_mm_per_s": 0.05}, "ground_state": {"method": "r²SCAN", "program": "dft", "energy_above_hull_meV_per_atom": 41, "magnetic_order": "none"}, "notes_on_the_results": {"notes": ["At Ru2, a coarser mesh of k-points changes the quadrupole coupling by 0.01 mm/s.", "At Ru2 the asymmetry is so near 1 that the quadrupole coupling and Vzz have no sign.", "By Löwdin's projections, Ru1's d orbitals hold 7.41 electrons, and dxy + dx²−y² − (dxz + dyz)/2 − dz² is −0.03, with z along the axis of Vzz; Ru2's d orbitals hold 7.39 electrons, and dxy + dx²−y² − (dxz + dyz)/2 − dz² is −0.02, with z along the axis of Vzz. These counts move charge from anions to cations, so they compare only between sites with like neighbours, and to about 0.03 electron. A positive imbalance makes Vzz more positive, but uneven p orbitals, which aren't counted, often outweigh it."]}, "run_times": {"this_property": ["r²SCAN single point with electric field gradients, 2 runs (8 atoms): 12 s (1,584 k-points) and 21 s (3,328 k-points) on 16 vCPUs (AMD EPYC).", "r²SCAN single point (8 atoms, 704 k-points): 25 s on 4 vCPUs (AMD EPYC).", "Together these used 10 vCPU-minutes."]}}